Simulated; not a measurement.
{"material": "Ge/Si on Si(001)", "family": "junctions of silicon, germanium and tin", "design": {"substrate": "Si", "face": "001", "first": "Ge", "second": "Si"}, "junction": "Ge/Si on Si(001)", "substrate": "Si", "face": "001", "method": "VASP. Each layer is strained to the substrate's lattice and relaxed in r²SCAN+rVV10. Its band edges are HSE06's, plus the shift that spin–orbit coupling gives the valence edge in r²SCAN. A superlattice of the two, relaxed in r²SCAN, lines them up. An alloy's conduction edge is the centre of its lowest unfolded valley.", "check_against_measurements": {"summary": "Against 19 measured junctions on (001), the barrier for holes missed by 0.10 eV on average, which passed narrowly. Most were measured by only one laboratory each, 17 have pure silicon as one side, and only three differ in tin, by up to 10%. The four barriers for electrons all join silicon to alloys with at most 35% germanium, so those in germanium-rich or tin alloys are unchecked, as are junctions of germanium with its tin alloys, the (110) face and the gaps.", "properties": {"barrier for holes": {"bar": "met", "least_change_taken_as_resolved": "0.2 eV"}, "barrier for electrons": {"bar": "missed, with only four measured junctions against the six needed, though those were 0.05 eV off on average", "least_change_taken_as_resolved": "0.2 eV"}}}, "limits": "The atoms are at rest and the interfaces abrupt. Each layer is taken as coherent and uniform, whether or not it could be grown so. This method's gaps are mostly too small, by up to about 0.3 eV in cubic III–V compounds, 0.5 in cubic II–VI ones and 0.9 in ZnO, so it can close a narrow gap that is really open.", "definition": "A barrier is the step in energy that a carrier meets in passing from the first layer into the second, as the mean of the superlattice's two interfaces. For electrons it is the second layer's conduction edge less the first's, and for holes the first layer's valence edge less the second's.", "barriers_eV": {"HSE06": {"electrons": -0.392, "holes": 0.977}, "HSE06 with spin–orbit coupling": {"electrons": -0.392, "holes": 1.06}}, "alignment_as_calculated": "of type II, with electrons in the second layer and holes in the first, whose edges lie 0.06 eV apart (within the method's error of touching)", "first_layer": {"material": "Ge", "cell": "four atoms", "unstrained_a_by_Vegards_law_A": 5.65, "mean_strain_in_plane_percent": -3.86, "strain_along_growth_axis_percent": 2.84, "mean_tensile_stress_in_plane_GPa": -6.5, "mean_bond_lengths_A": {"Ge–Ge": 2.408}, "band_gap_eV": {"HSE06": 0.553, "HSE06 with spin–orbit coupling": 0.455}, "HSE06_valleys_above_conduction_edge_eV": {"Δ": [-0.0, -0.0, 0.68], "L": [0.13, 0.13, 0.13, 0.13], "X": [0.23, 0.23, 0.83], "Γ": [0.62]}, "r2SCAN_splitting_of_top_two_valence_bands_eV": 0.162, "structure_before_relaxing": {"cell_A": [[3.841, 0.0, 0.0], [0.0, 3.841, 0.0], [0.0, 0.0, 5.863]], "symbols": ["Ge", "Ge", "Ge", "Ge"], "positions_A": [[0.0, 0.0, 0.733], [1.92, 0.0, 2.199], [1.92, 1.92, 3.664], [0.0, 1.92, 5.13]]}, "structure_after_relaxing": {"cell_A": [[3.841, 0.0, 0.0], [0.0, 3.841, 0.0], [0.0, 0.0, 5.81]], "symbols": ["Ge", "Ge", "Ge", "Ge"], "positions_A": [[0.0, -0.0, 0.726], [1.92, 0.0, 2.179], [1.92, 1.92, 3.632], [-0.0, 1.92, 5.084]]}}, "second_layer": {"material": "Si", "cell": "four atoms", "unstrained_a_by_Vegards_law_A": 5.432, "mean_strain_in_plane_percent": 0.0, "strain_along_growth_axis_percent": 0.0, "mean_tensile_stress_in_plane_GPa": 0.0, "mean_bond_lengths_A": {"Si–Si": 2.352}, "band_gap_eV": {"HSE06": 1.138, "HSE06 with spin–orbit coupling": 1.123}, "HSE06_valleys_above_conduction_edge_eV": {"Δ": [-0.0, -0.0, 0.0], "X": [0.15, 0.15, 0.15], "L": [1.1, 1.1, 1.1, 1.1], "Γ": [2.18]}, "r2SCAN_splitting_of_top_two_valence_bands_eV": 0.0, "structure_before_relaxing": {"cell_A": [[3.841, 0.0, 0.0], [0.0, 3.841, 0.0], [0.0, 0.0, 5.432]], "symbols": ["Si", "Si", "Si", "Si"], "positions_A": [[0.0, 0.0, 0.679], [1.92, 0.0, 2.037], [1.92, 1.92, 3.395], [0.0, 1.92, 4.753]]}, "structure_after_relaxing": {"cell_A": [[3.841, 0.0, 0.0], [0.0, 3.841, 0.0], [0.0, 0.0, 5.432]], "symbols": ["Si", "Si", "Si", "Si"], "positions_A": [[0.0, 0.0, 0.679], [1.92, 0.0, 2.037], [1.92, 1.92, 3.395], [0.0, 1.92, 4.753]]}}, "superlattice_before_relaxing": {"cell_A": [[3.841, 0.0, 0.0], [0.0, 3.841, 0.0], [0.0, 0.0, 33.727]], "symbols": ["Ge", "Ge", "Ge", "Ge", "Ge", "Ge", "Ge", "Ge", "Ge", "Ge", "Ge", "Ge", "Si", "Si", "Si", "Si", "Si", "Si", "Si", "Si", "Si", "Si", "Si", "Si"], "positions_A": [[0.0, 0.0, 0.726], [1.92, 0.0, 2.179], [1.92, 1.92, 3.632], [0.0, 1.92, 5.084], [0.0, 0.0, 6.537], [1.92, 0.0, 7.989], [1.92, 1.92, 9.442], [0.0, 1.92, 10.895], [0.0, 0.0, 12.347], [1.92, 0.0, 13.8], [1.92, 1.92, 15.252], [0.0, 1.92, 16.705], [0.0, 0.0, 18.11], [1.92, 0.0, 19.468], [1.92, 1.92, 20.826], [0.0, 1.92, 22.184], [0.0, 0.0, 23.542], [1.92, 0.0, 24.9], [1.92, 1.92, 26.258], [0.0, 1.92, 27.616], [0.0, 0.0, 28.974], [1.92, 0.0, 30.332], [1.92, 1.92, 31.69], [0.0, 1.92, 33.048]]}, "superlattice_after_relaxing": {"cell_A": [[3.841, 0.0, 0.0], [0.0, 3.841, 0.0], [0.0, 0.0, 33.727]], "symbols": ["Ge", "Ge", "Ge", "Ge", "Ge", "Ge", "Ge", "Ge", "Ge", "Ge", "Ge", "Ge", "Si", "Si", "Si", "Si", "Si", "Si", "Si", "Si", "Si", "Si", "Si", "Si"], "positions_A": [[-0.0, 0.0, 0.708], [1.92, 0.0, 2.168], [1.92, 1.92, 3.622], [-0.0, 1.92, 5.078], [-0.0, 0.0, 6.533], [1.92, -0.0, 7.988], [1.92, 1.92, 9.443], [0.0, 1.92, 10.899], [0.0, 0.0, 12.354], [1.921, -0.0, 13.809], [1.92, 1.92, 15.263], [0.0, 1.92, 16.723], [-0.0, -0.0, 18.124], [1.92, -0.0, 19.473], [1.92, 1.92, 20.83], [-0.0, 1.92, 22.187], [-0.0, -0.0, 23.544], [1.92, 0.0, 24.901], [1.92, 1.92, 26.258], [0.0, 1.921, 27.615], [0.0, 0.0, 28.971], [1.921, 0.0, 30.328], [1.921, 1.921, 31.685], [0.0, 1.921, 33.035]]}, "run_times": ["r²SCAN+rVV10 relaxation of a strained layer in VASP, 2 runs (4 atoms): 43 to 154 s each on 16 vCPUs (AMD EPYC, Intel Xeon).", "r²SCAN and HSE06 levels of a strained layer in VASP, 2 runs (4 atoms): 32 to 197 s each on 16 vCPUs (AMD EPYC, Intel Xeon).", "r²SCAN levels of a strained layer, without and with spin–orbit coupling, in VASP, 2 runs (4 atoms): 29 to 65 s each on 16 vCPUs (Intel Xeon).", "r²SCAN relaxation of the superlattice in VASP (24 atoms): 226 s on 16 vCPUs (Intel Xeon)."]}